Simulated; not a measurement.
{"subject": "A step of wet etching: the Si–B bond of Si(OH)₃–BH₃⁻, attacked in water by peracetic acid, as an oxidant, with 3 further water molecules", "context": "The cluster is a free molecule that stands for one site of boron-doped silicon, with no lattice to hold it. The etchant is met in mixtures of HF, H₂O₂ and acetic acid. Clusters and etchants are crossed systematically, so this needn't be a workable etch, and one step's rate isn't a film's etch rate.", "cluster_smiles": "O[Si:1](O)(O)[BH3-:2]", "etchant_smiles": "[OH:3][O:4]C(C)=O", "numbered_atoms": "1 is the centre, 2 leaves it, and 3 or an atom like it attacks, and parts from 4. Protons on N, O, S and halogens are free to move, so the names are of the starting forms.", "total_charge": -1, "method": {"search": "A learned potential (OrbMol-v2), with a correction for the solvent that we fitted to DFT, searched at random for the complexes, intermediates and saddles, with protons passing directly or by way of the other molecules. It kept only paths on which the named etchant breaks the named bond, though a water may bind the centre too, and which leave the cluster's other bonds whole. So an attack by another of the molecules, on another bond or on a capping group may be faster. Most of that search ran on a quicker network that we taught to copy the potential, which then refined the lowest. A further search sought only a 1,2-shift, in which the oxidant's O binds one end of the bond, and the other end moves on to it as the oxidant splits. All structures are closed shells, so no path by way of radicals, or of the solid's own electrons and holes, was searched.", "structures_and_vibrations": "B3LYP-D4 in PySCF, in a C-PCM continuum of water with SMD's radii (but at least 2 Å for metals), then converged the lowest candidates, followed each saddle downhill to both its ends by relaxations in short steps, and gave the vibrations, by differences of its forces. Its basis is def2-SVP on H to F, and def2-TZVP on heavier atoms without the main groups' f functions, with diffuse functions on N, chalcogens and halogens. Every structure, vibration and energy here is from DFT or beyond. ", "energies": "Final energies are single points by PySCF, in the def2-TZVPD basis with density fitting, in SMD's continuum of water at 25 °C, with SMD18's radii for Br and I and at least 2 Å for each metal. Elements past Kr have def2's scalar-relativistic core potentials, and there is no other relativity, no spin–orbit coupling and no counterpoise correction. The second continuum is C-PCM, with 1.2 times the van der Waals radii (1.32 Å for H, and at least 2.4 Å for metals) and no surface tensions. The values in a vacuum are on the same structures. There most ions with two or more negative charges don't bind their last electrons, which only the basis holds in. CCSD(T) is a composite estimate of its basis limit in a vacuum, with ωB97M-V's solvation energy added: Hartree–Fock in quadruple zeta, MP2's correlation extrapolated from triple and quadruple zeta (both by PySCF), and Psi4's DLPNO-CCSD(T) less its local MP2 in triple zeta, with its normal cut-offs, but for a tight one on pairs and looser ones on triples. The bases are jun-cc-pV(n+d)Z for H, B to F and Al to Cl, cc-pwCVnZ for the d block, and aug-cc-pwCVnZ less its highest diffuse shell for the heavier p block, with core potentials from Cu on. The d block's outer cores and the heavier p block's d shells are correlated, and other cores are frozen. On 14 small reactions of ours, the local approximation was 0.014 eV (0.6% of their mean size) from canonical CCSD(T) on average, and at most 0.04 eV (3%), and bound every complex a little too weakly.", "charges_and_bond_orders": "Charges, Wiberg's bond orders (both in intrinsic atomic orbitals) and frontier levels are ωB97M-V's in SMD. Atoms are numbered by their lines in that point's own structure, and angles are in degrees.", "free_energies": "A free energy adds to each method's energy the zero-point and thermal terms of a rigid rotor and harmonic oscillator, with Grimme's free-rotor entropy for soft modes, at 1 mol/L. Each state is the lowest arrangement that was found for it, with no symmetry number or entropy of conformers, so values are for one bond. Changes of conformer and of hydrogen bonds, the moves of protons away from an intermediate's centre or within the reactants' and products' complexes, and a metal's uptake of water are all taken to be fast.", "barriers_and_rates": "The barrier is the largest rise in free energy along the path, from the separate reactants, their complex, or any intermediate that is reached before that rise's top. B3LYP-D4, with estimated thermal terms, judges which minima off the path are so reached. But where such a minimum seemed deep enough to raise the barrier, and its way in lay within about 30 kJ/mol of that top, ωB97M-V at 25 °C settles it for all methods. Every method's barrier is along the path that is lowest by ωB97M-V, which needn't be its own lowest. Rates are Eyring's, with no tunnelling or recrossing. The continuum is that of pure water at 25 °C at every temperature, which is a rough stand-in for a hot or concentrated bath, and its own entropy is counted in the energy. Bringing molecules together costs a gas's entropy here, so a barrier from the separate reactants probably grows too fast with temperature, by roughly 15 kJ/mol in 100 K, and these rates give no reliable activation energy."}, "known_errors": "These calculations missed their check against measurements, in every method. On 31 measured rates of molecules in water, ωB97M-V's barriers are 13 kJ/mol (17%) off on average, which is over a hundredfold in rate. It orders 49 of 53 clearly different pairs of molecules' rates rightly, but its differences are about as far off as the measured ones are large. Against 19 etch rates of Si, Ge and their compounds, each taken as one site's barrier, it's 27 kJ/mol (30%) off, and orders only 16 of 21 clear pairs rightly, so it doesn't predict selectivities. Its 22 activation energies are 30 kJ/mol (51%) too low on average. No molecule tested an oxidation, fluoride's attack on Si, or any bond of Si or Ge but Si–O, and nothing tested HfO₂, ZrO₂, a low-k film or any III–V compound but AlN. In our oxidations by peroxides, ωB97M-V is on average 14 kJ/mol (about 12% of the barrier) above CCSD(T) at 100 highest saddles whose O–O is over 1.7 Å, by up to 49, but on average level with it at 292 shorter ones. So a barrier with a long O–O is probably too high, and its choice between two mechanisms with unlike O–O lengths is unreliable. The products' complex is the lowest oxidised form that was found, which may lie further steps beyond the last saddle. In our own tests, three new searches in place of the one, with an earlier and less thorough way of following them up, moved 102 barriers by 4 kJ/mol (6%) on average, 13 of them by over 10, and by at most 26. Converging and vibrating the structures again in a triple-zeta basis on every atom moved 21 smaller cases' barriers by 1.2 kJ/mol (1.4%) on average, and by at most 4. The forces leave out the grid's response. Adding it, on a finer grid, moved 34 structures' free energies by 0.3 kJ/mol on average (0.4% of a typical barrier), and by at most 3.", "separate_reactants": {"about": "The zero of every level is the cluster alone at 1 mol/L, and the etchant together with its waters at 1 mol/L, each in the continuum.", "cluster": {"centre": "Si2", "centre's_charge": 1.61, "centre's_neighbours": [{"atoms": "Si2–B1", "group": "BH₃, which leaves", "length_ang": 1.974, "bond_order": 0.97, "charge": -0.82}, {"atoms": "Si2–O3", "group": "OH", "length_ang": 1.688, "bond_order": 0.71, "charge": -0.93, "hydrogen_bonds_accepted": 0, "angle_from_the_leaving_atom": 111}, {"atoms": "Si2–O4", "group": "OH", "length_ang": 1.681, "bond_order": 0.72, "charge": -0.93, "hydrogen_bonds_accepted": 0, "angle_from_the_leaving_atom": 114}, {"atoms": "Si2–O5", "group": "OH", "length_ang": 1.693, "bond_order": 0.69, "charge": -0.94, "hydrogen_bonds_accepted": 0, "angle_from_the_leaving_atom": 118}], "highest_filled_eV": -9.027, "lowest_empty_eV": 0.814}, "etchant_with_its_waters": {"molecules": "C₂H₄O₃ + 3 H₂O", "highest_filled_eV": -11.032}}, "mechanism": "oxidation in one step", "lowest_path_found": [{"point": "the reactants' complex", "molecules": "BSiH₆O₃⁻ + C₂H₄O₃ + 3 H₂O", "free_energy_at_25_C_kJ_per_mol": {"ωB97M-V": 16.2, "PBE0-D3(BJ)": 12.9, "r²SCAN-D4": 10.4, "LC-ωPBE-D3(BJ)": 18.5, "ωB97M-V in C-PCM": 15.3}, "energy_without_thermal_terms_by_ωB97M-V_kJ_per_mol": -43.8, "centre": "Si2", "centre's_charge": 1.6, "centre's_neighbours": [{"atoms": "Si2–B5", "group": "BH₃, which leaves", "length_ang": 1.974, "bond_order": 0.98, "charge": -0.82}, {"atoms": "Si2–O1", "group": "OH", "length_ang": 1.672, "bond_order": 0.74, "charge": -0.93, "hydrogen_bonds_accepted": 0, "angle_from_the_leaving_atom": 114}, {"atoms": "Si2–O3", "group": "OH", "length_ang": 1.702, "bond_order": 0.66, "charge": -0.89, "hydrogen_bonds_accepted": 1, "angle_from_the_leaving_atom": 114}, {"atoms": "Si2–O4", "group": "OH", "length_ang": 1.687, "bond_order": 0.68, "charge": -0.88, "hydrogen_bonds_accepted": 1, "angle_from_the_leaving_atom": 118}]}, {"point": "saddle 1", "what": "Between the two ends of its descents, Si2–O6 forms, B5–O6 forms, Si2–B5 breaks and O6–O7 breaks.", "unstable_mode_per_cm": "579i", "that_mode_mostly_changes": ["O6–O7", "B5–O6", "Si2–O6"], "free_energy_at_25_C_kJ_per_mol": {"ωB97M-V": 105.6, "PBE0-D3(BJ)": 87.9, "r²SCAN-D4": 46.7, "LC-ωPBE-D3(BJ)": 130.2, "ωB97M-V in C-PCM": 104.3}, "energy_without_thermal_terms_by_ωB97M-V_kJ_per_mol": 47.0, "centre": "Si2", "centre's_charge": 1.64, "centre's_neighbours": [{"atoms": "Si2–B5", "group": "BH₃, which leaves", "length_ang": 2.038, "bond_order": 0.82, "charge": -0.78}, {"atoms": "Si2–O1", "group": "OH", "length_ang": 1.686, "bond_order": 0.68, "charge": -0.93, "hydrogen_bonds_accepted": 0, "angle_from_the_leaving_atom": 104}, {"atoms": "Si2–O3", "group": "OH", "length_ang": 1.676, "bond_order": 0.68, "charge": -0.9, "hydrogen_bonds_accepted": 1, "angle_from_the_leaving_atom": 122}, {"atoms": "Si2–O4", "group": "OH", "length_ang": 1.681, "bond_order": 0.7, "charge": -0.93, "hydrogen_bonds_accepted": 0, "angle_from_the_leaving_atom": 119}, {"atoms": "Si2–O6", "group": "OH(O)", "length_ang": 2.357, "bond_order": 0.18, "charge": -0.38, "hydrogen_bonds_accepted": 0, "angle_from_the_leaving_atom": 71}], "other_changing_bonds": [{"atoms": "B5–O6", "length_ang": 2.562, "bond_order": 0.13}, {"atoms": "O6–O7", "length_ang": 1.688, "bond_order": 0.72}]}, {"point": "the products' complex", "molecules": "SiH₄O₄ + BC₂H₆O₂⁻ + 3 H₂O", "free_energy_at_25_C_kJ_per_mol": {"ωB97M-V": -494.2, "PBE0-D3(BJ)": -477.6, "r²SCAN-D4": -489.0, "LC-ωPBE-D3(BJ)": -485.4, "ωB97M-V in C-PCM": -493.3}, "energy_without_thermal_terms_by_ωB97M-V_kJ_per_mol": -565.7, "centre": "Si2", "centre's_charge": 1.94, "centre's_neighbours": [{"atoms": "Si2–B5", "group": "BH₃(O), which leaves", "length_ang": 4.531, "bond_order": 0, "charge": -0.14}, {"atoms": "Si2–O1", "group": "OH", "length_ang": 1.633, "bond_order": 0.76, "charge": -0.93, "hydrogen_bonds_accepted": 0}, {"atoms": "Si2–O3", "group": "OH", "length_ang": 1.644, "bond_order": 0.73, "charge": -0.91, "hydrogen_bonds_accepted": 1}, {"atoms": "Si2–O4", "group": "OH", "length_ang": 1.64, "bond_order": 0.74, "charge": -0.92, "hydrogen_bonds_accepted": 0}, {"atoms": "Si2–O6", "group": "OH", "length_ang": 1.628, "bond_order": 0.77, "charge": -0.94, "hydrogen_bonds_accepted": 0}]}], "barrier": {"at_25_C_kJ_per_mol": {"ωB97M-V": 105.6, "PBE0-D3(BJ)": 87.9, "r²SCAN-D4": 46.7, "LC-ωPBE-D3(BJ)": 130.2, "ωB97M-V in C-PCM": 104.3}, "range_over_the_methods_kJ_per_mol": 83.5, "that_range_as_percent_of_ωB97M-V's_barrier": 79, "by_ωB97M-V_it_runs": "from the separate reactants to saddle 1", "its_parts_by_ωB97M-V_kJ_per_mol": {"energy_in_a_vacuum": -21.4, "the_continuum": 68.4, "zero_point_energy": 5.3, "thermal_enthalpy": -0.4, "minus_T_times_entropy": 53.7}, "the_same_rise_by_the_structures'_B3LYP-D4_kJ_per_mol": 79.1}, "rates": [{"celsius": 25, "barrier_by_ωB97M-V_kJ_per_mol": 105.6, "log10_of_the_rate_per_second_with_1_mol_per_L_of_etchant": {"ωB97M-V": -5.7, "PBE0-D3(BJ)": -2.6, "r²SCAN-D4": 4.6, "LC-ωPBE-D3(BJ)": -10.0, "ωB97M-V in C-PCM": -5.5}, "log10_of_the_dilute_rate_constant_from_the_separate_reactants_by_ωB97M-V_L_per_mol_s": -5.7}, {"celsius": 80, "barrier_by_ωB97M-V_kJ_per_mol": 115.8, "log10_of_the_rate_per_second_with_1_mol_per_L_of_etchant": {"ωB97M-V": -4.3, "PBE0-D3(BJ)": -1.6, "r²SCAN-D4": 4.4, "LC-ωPBE-D3(BJ)": -7.9, "ωB97M-V in C-PCM": -4.1}}], "net_reaction": {"about": "That bond's reaction with the neutral reagent, between separate molecules in the continuum with no explicit water, each at 1 mol/L but for water, which is pure. The path's own products may differ from these, as by taking up water. Against eight measured equilibria, ωB97M-V's net reactions are 28 kJ/mol (109%) too favourable for the four in which HF replaces a borate's OH, and 6 (47%) off on average for the rest.", "smiles": "CC(=O)OO + [BH3-][Si](O)(O)O >> CC(=O)O + [BH3-]O[Si](O)(O)O", "free_energy_at_25_C_kJ_per_mol": {"ωB97M-V": -488.2, "PBE0-D3(BJ)": -468.8, "r²SCAN-D4": -473.6, "LC-ωPBE-D3(BJ)": -482.0, "CCSD(T)": -499.0, "ωB97M-V in C-PCM": -486.0}, "energy_without_thermal_terms_by_ωB97M-V_kJ_per_mol": -498.7}, "other_saddles_or_held_points": {"about": "These are the structures' own B3LYP-D4 energies, with no thermal terms, above the reactants' complex. None is on the paths above.", "list": [{"between": ["the products' complex", "an adduct"], "is_a_saddle": true, "energy_kJ_per_mol": 98.7, "changing_bonds_ang": ["Si–B 2.04", "Si–O 1.80", "B–O 2.56", "O–O 1.60"]}]}, "starts_in_the_search": 9074, "series": ["Si(OH)₃ bound to a dopant, in which what changes is the group that leaves", "Si(OH)₃–BH₃⁻ with each etchant"], "structures_ang": {"the separate cluster": ["B 0.591 -0.943 -1.262", "Si -0.087 0.085 0.281", "O 1.017 1.266 0.770", "O -0.433 -0.864 1.625", "O -1.554 0.910 0.102", "H 1.675 -1.460 -0.970", "H 0.741 -0.168 -2.215", "H -0.230 -1.818 -1.562", "H 0.731 1.865 1.477", "H -0.866 -0.428 2.375", "H -1.585 1.555 -0.620"], "the reactants' complex": ["O 0.103 2.244 1.557", "Si 1.346 1.595 0.646", "O 1.570 -0.004 1.184", "O 0.570 1.308 -0.824", "B 2.995 2.680 0.637", "O -1.991 1.396 -1.030", "O -2.412 0.065 -0.731", "C -2.553 -0.181 0.595", "C -3.155 -1.534 0.815", "O -2.246 0.615 1.457", "O 1.466 -0.443 -2.666", "O 0.250 -2.324 0.696", "O -0.586 -2.071 -1.888", "H -0.747 1.759 1.526", "H 2.229 -0.120 1.885", "H 0.992 0.698 -1.485", "H 3.483 2.684 1.773", "H 2.738 3.836 0.281", "H 3.790 2.159 -0.155", "H -0.972 1.337 -0.966", "H -2.723 -1.976 1.721", "H -4.238 -1.395 0.971", "H -3.005 -2.192 -0.050", "H 2.299 -0.882 -2.437", "H 0.757 -1.104 -2.453", "H 0.910 -3.023 0.816", "H 0.735 -1.479 0.879", "H -1.312 -1.432 -1.799", "H -0.291 -2.217 -0.953"], "saddle 1": ["O 2.669 -2.401 -0.752", "Si 1.880 -0.917 -0.623", "O 0.889 -1.351 0.657", "O 3.130 0.054 -0.058", "B 1.158 -0.585 -2.500", "O 0.655 1.097 -0.635", "O 0.133 2.337 0.384", "C -0.312 1.910 1.537", "C -0.788 3.033 2.426", "O -0.371 0.729 1.884", "O -2.671 -0.703 0.766", "O -1.860 0.716 -1.431", "O -1.225 -2.997 0.219", "H 3.145 -2.534 -1.584", "H 0.411 -0.588 1.060", "H 2.911 0.997 -0.024", "H 0.417 -1.564 -2.607", "H 0.634 0.419 -2.949", "H 2.259 -0.751 -3.039", "H -0.258 0.919 -1.028", "H -1.881 2.939 2.525", "H -0.540 4.022 2.021", "H -0.340 2.903 3.422", "H -2.029 -0.247 1.341", "H -2.252 -1.582 0.601", "H -1.905 0.138 -2.207", "H -2.228 0.175 -0.685", "H -0.389 -2.488 0.378", "H -1.239 -3.682 0.904"], "the products' complex": ["O 0.543 -0.845 2.214", "Si 1.288 0.561 1.844", "O 0.188 1.652 1.295", "O 1.976 0.996 3.268", "B 0.541 -2.928 -0.950", "O 2.481 0.452 0.741", "O -0.321 -1.776 -1.533", "C -1.227 -1.144 -0.857", "C -2.012 -0.114 -1.623", "O -1.435 -1.335 0.357", "O 1.736 0.347 -1.845", "O 0.322 2.647 -1.274", "O -2.368 0.919 1.646", "H -0.118 -1.176 1.565", "H -0.772 1.471 1.492", "H 2.631 1.708 3.263", "H 1.162 -3.378 -1.913", "H -0.201 -3.779 -0.457", "H 1.311 -2.478 -0.104", "H 2.234 0.370 -0.222", "H -3.076 -0.184 -1.357", "H -1.878 -0.225 -2.706", "H -1.659 0.883 -1.318", "H 1.200 1.174 -1.796", "H 1.083 -0.372 -1.924", "H 0.904 3.421 -1.275", "H 0.265 2.371 -0.327", "H -2.204 0.041 1.226", "H -2.597 0.722 2.567"]}, "run_times": ["search by a learned potential (OrbMol-v2) plus a model of solvation, 2 runs (29 atoms): 404 to 677 s each on 32 vCPUs (AMD EPYC, Intel Xeon).", "convergence of saddles, with the descents to their ends, by B3LYP-D4 in C-PCM water, in PySCF, 2 runs (29 atoms): 969 to 988 s each on 8 vCPUs (AMD EPYC, Intel Xeon).", "relaxation of the lowest candidates by B3LYP-D4 in C-PCM water, in PySCF, 2 runs (29 atoms): 489 to 505 s each on 8 vCPUs (AMD EPYC).", "vibrations by B3LYP-D4 in C-PCM water, in PySCF, 4 runs (18 to 29 atoms): 214 to 1,415 s each on 16 vCPUs (AMD EPYC).", "def2-TZVPD single points in PySCF, in four functionals in SMD water, and in ωB97M-V also in C-PCM and a vacuum, 4 runs (29 atoms): 583 to 961 s each on 8 vCPUs (AMD EPYC, Intel Xeon).", "search by a learned potential (OrbMol-v2) plus a model of solvation, 4 runs (11 to 18 atoms): 73 to 634 s each on 16 vCPUs (AMD EPYC, Intel Xeon).", "relaxation of the lowest candidates by B3LYP-D4 in C-PCM water, in PySCF, 5 runs (8 to 18 atoms): 30 to 246 s each on 4 vCPUs (AMD EPYC).", "vibrations by B3LYP-D4 in C-PCM water, in PySCF, 4 runs (8 to 12 atoms): 50 to 183 s each on 4 vCPUs (AMD EPYC).", "search by a learned potential (OrbMol-v2) plus a model of solvation, 2 runs (8 to 9 atoms): 22 to 279 s each on 4 vCPUs (AMD EPYC).", "def2-TZVPD single points in PySCF, in four functionals in SMD water, and in ωB97M-V also in C-PCM and a vacuum, 5 runs (8 to 18 atoms): 44 to 325 s each on 4 vCPUs (AMD EPYC)."]}